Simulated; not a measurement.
{"title": "Selective deposition: binding and first reactions of AlH₃(NMe₃) [trihydrido(trimethylamine)aluminium] on amorphous Si₃N₄ with 4.3 NH₂ and 4.3 NH per nm²", "notation": "A star marks what is bound to the surface. NMe₃ is trimethylamine.", "series": [{"series": "Selective deposition: AlH₃(NMe₃) [trihydrido(trimethylamine)aluminium] on each surface", "what_changes": "the surface"}, {"series": "Selective deposition: each precursor on amorphous Si₃N₄ with 4.3 NH₂ and 4.3 NH per nm²", "what_changes": "the precursor"}], "method": {"slab": "The slab was cut from a glass that learned NEP potentials quenched from the melt, and that r²SCAN+rVV10 relaxed to zero stress. Its lower part is held, and the cut bonds there are capped with H. The learned PET-MAD-S 1.6 annealed both the glass and the slab's top, and r²SCAN+rVV10 then chose among several forms. For this record DFT relaxed all but the 39 held atoms of the slab's 105 (Si₃₁N₄₆H₂₈), in a periodic cell of 10.73 by 10.87 Å at 87° (1.16 nm²) that is 30 Å high.", "dft": "Plane-wave PAW DFT, with a cutoff of 510 eV (around which the plane waves fade out), the Γ point alone, Gaussian smearing of 0.01 eV and a dipole correction. Each gas is one molecule in a box, at the same cutoff. Structures were converged on r²SCAN+rVV10's own forces, to 0.03 eV/Å unless a doubt says otherwise, by our optimiser, in which a learned potential only chooses the next point. Each energy is then a single point with a search for lower electronic states, magnetic ones included. The values in HSE06-D3(BJ), optB88-vdW, rev-vdW-DF2 and ωB97M-V are such single points on r²SCAN+rVV10's structures, and not those methods' own minima or saddles.", "search_for_poses": "Poses of the whole molecule were proposed by the learned potential PET-MAD-S 1.6.0 and another learned potential, from 240 starts and by brief heating. DFT relaxed 6 of the lowest. The bound state is the lowest that stayed whole, of those and of the reactions' own starts, and a lower one may exist.", "search_for_reactions": "The sorts of reaction were chosen by rule, from the molecule's groups and the face's sites. Each was searched with the potential PET-MAD (PET-MAD-S 1.6, learned from r²SCAN without spin), with D3(BJ) added, from many docked starts at a few sites of each kind and from the lowest poses, by climbing from half-made bonds and by driving them. A second search with a learned potential proposed further paths. DFT followed the likeliest paths of the likeliest sorts, going by their tops and by how firmly their products are held. A product is its own path's, and a lower one may lie at another site. A saddle has a negative curvature in DFT, and was followed down on both sides. No barrier was searched for between the gas, the bound state and a path's own start. A lower path, or another reaction altogether, may exist.", "warnings": "The optimiser's points go through the program's interface for dynamics, which can warn of a trajectory's energy whenever the search jumps to an unrelated structure. A real change of electronic state at a given structure shows against its single point, and is then listed as a doubt.", "states": "All of these are r²SCAN+rVV10's, unless a key names another method. An atom's number is its place in the cell, and a bonded neighbour is any atom within about 1.3 times the sum of the covalent radii, which at a saddle can be a mere contact. Energies count from the surface before the step, with any arriving gas far away. An imaginary wavenumber is from DFT's curvature along a direction that the optimiser's model gave, so its size is a lower limit. A slab's gap and edges are those of the whole thin slab at its k-points, surface states and underside included, so they aren't the material's own. Where a molecule has no bound empty level, its LUMO is a state of its box. The dipole is the whole cell's, and is positive where its positive end is on top. Lists of vibrations hold the other atoms still, and so can give a smaller imaginary one. Positions are those of the molecule and the atoms that hold it, with the vacuum along +z."}, "known_errors": ["This method's transition states missed our check against measurements: r²SCAN+rVV10 put 18 of 19, mostly of small molecules on silicon and metals, lower against the gas than experiments do, and was off by 0.38 eV on average (76% of their mean size, or 3.7 decades in a rate at 250 °C), and rev-vdW-DF2 by 0.30 eV (59%). A second check judged r²SCAN+rVV10's mean errors by pass marks that we fixed beforehand. Its measurements are mostly of small molecules, and its desorptions mostly of weakly bound ones, near 200 K. The 55 free-energy barriers to desorption from metals were 22% off, mostly too high, which passes, but is no better than guessing one value for all (rev-vdW-DF2 was 30% off, mostly too low, and misses). Without Au and Ag r²SCAN+rVV10's error is 32%, which would miss. The 31 on bare oxides and graphite were 18% off, which passes (rev-vdW-DF2 was 29% off, and misses). The 20 prefactors of desorption were 1.5 decades off, mostly too high, which only just passes, but is no better than guessing one value for all. The 16 free-energy barriers to a first reaction on metals were 26% off, mostly too low, which misses (rev-vdW-DF2 was 26% off, mostly too low, and misses). The 14 free-energy barriers to a layer's decomposition on metals were 51% off, mostly too high, which misses, and is no better than guessing one value for all (rev-vdW-DF2 was 50% off, and misses). The worst was four times too high, in a perfect layer that left its fragments no free site, and 3 more layers gave no value. The 10 chances that a precursor reacts at a collision were 4.2 decades off, too high in 8, which misses, and is no better than guessing one value for all (rev-vdW-DF2 was 4.0 decades off, too high in 8, and misses). About half of those references are our estimates from the dose that saturates a face, whereas the calculation is for its best site. The 12 chances that H₂ or CH₄ reacts at a collision with a metal were 1.6 decades off, too high in 12, which passes (rev-vdW-DF2 was 1.0 decades off, too high in 10, and passes). The 43 full layers' densities were 27% off, which misses. On metals the outcome was right for 42 of 43 molecules that react on heating, and 18 of 27 that leave whole, which misses. Another 5 of its slowest cases hadn't ended. No rate was checked for a precursor of Mo, Ru or Hf, on a native oxide, or for any precursor on a layer.", "In r²SCAN+rVV10, 39 bound states moved by 0.02 eV on average (1% of the binding), and by 0.2 eV at most. The tops of 34 fastest reactions moved by 0.11 eV (11% of the barrier): four were lower by 0.1 to 0.5 eV, and three were higher, the worst by 0.8 and 1.2 eV. Once a slower reaction's top fell by 0.5 eV, which made it the fastest. Both searches share their potentials and their rules for sites, so they can miss the same path.", "Outside the rates, energies are electronic ones, extrapolated to no smearing, with no zero-point, thermal or entropy terms and no spin–orbit coupling. They hold for this slab and coverage, and the slab's size wasn't varied for this case.", "The face is one ideal slab, without steps, defects or impurities other than any that its description names, and it carries one such molecule in each cell.", "These are calculated steps on ideal slabs, and no forecast of whether or where a film grows, even where the methods agree. A rule that we built on such steps called 22 of 50 published cases of selective deposition rightly (44%), where always saying “no selectivity” gets 25.", "The Si₃N₄ slab isn't in its lowest form. The values here count from the slab as it was prepared, unless they say otherwise."], "doubts": ["This is one patch of 1.2 nm² of one glass, whose sites differ from each other and from other patches'. Its top has tetrahedra that share an edge, which may be unusually reactive."], "binding": {"value": {"quantity": "adsorption energy, which is negative where it binds. With its sign turned it's the barrier to desorption, if none lies in the way of adsorption", "eV": {"r²SCAN+rVV10": -1.09, "HSE06-D3(BJ)": -1.21, "optB88-vdW": -1.15, "rev-vdW-DF2": -1.0, "ωB97M-V": -1.16}, "agreement": "The slab's 5 methods with dispersion agree on the sign, and span 0.21 eV, or 19% of r²SCAN+rVV10's value."}, "relaxed_poses_above_the_lowest_in_r²SCAN+rVV10_eV": "0.00, 0.00, 0.00, 0.22, 0.40, 0.46. These are the relaxations' own energies, before any search for a lower magnetic state.", "held_by": "1 bond between its Al and the face's N", "shortest_distances_Å": {"its Al to the face's N": 2.13}, "its_most_stretched_bond": "Al–N, by 9%", "states": {"the surface alone": {"bonded_neighbours_Å": {"N97": "H98 1.01, H99 1.01, Si63 1.72", "H99": "N97 1.01"}, "bader_charges_e": {"N97": -1.57, "H99": 0.38}, "gap_eV": {"r²SCAN+rVV10": 3.77, "HSE06-D3(BJ)": 4.4}, "band_edges_from_the_vacuum_eV": {"r²SCAN+rVV10": {"highest_filled": -4.53, "lowest_empty": -0.76}, "HSE06-D3(BJ)": {"highest_filled": -5.15, "lowest_empty": -0.75}}, "dipole_e_Å": 0.48}, "the free molecule": {"bonded_neighbours_Å": {"Al106": "H108 1.60, H109 1.60, H107 1.60, N111 2.04"}, "bader_charges_e": {"Al106": 2.32}, "homo_lumo_gap_eV": {"r²SCAN+rVV10": 6.04, "HSE06-D3(BJ)": 6.26}}, "the bound molecule": {"bonded_neighbours_Å": {"N97": "H99 1.02, H98 1.02, Si63 1.79, Al106 2.13", "H99": "N97 1.02", "Al106": "H108 1.63, H109 1.63, H107 1.63, N97 2.13, N111 2.22"}, "bader_charges_e": {"N97": -1.62, "H99": 0.39, "Al106": 2.37, "sum over the atoms from the gas": 0.04}, "gap_eV": {"r²SCAN+rVV10": 3.93, "HSE06-D3(BJ)": 4.58}, "dipole_e_Å": 0.43}}, "vibrations": {"method": "r²SCAN+rVV10, harmonic, with imaginary wavenumbers written as negative", "moving_atoms": "C3H14AlN2", "zero_point_energy_less_the_reactants_eV": 0.07, "wavenumbers_per_cm": [3489, 3414, 3130, 3128, 3120, 3089, 3084, 3077, 2980, 2973, 2971, 1752, 1712, 1704, 1548, 1510, 1496, 1496, 1483, 1481, 1468, 1462, 1421, 1419, 1280, 1279, 1231, 1110, 1108, 1061, 1035, 1031, 1018, 991, 894, 829, 814, 759, 722, 699, 591, 524, 452, 436, 429, 391, 301, 290, 270, 254, 240, 222, 209, 181, 119, 100, 90, 78, 44, 27]}, "positions_Å": "Si63 1.46 4.25 12.34; N97 1.53 5.02 13.95; H98 1.16 5.97 13.87; H99 0.91 4.53 14.59; Al106 3.18 5.28 15.27; H107 3.20 3.71 15.69; H108 4.32 5.74 14.21; H109 2.25 6.37 16.05; C110 4.89 7.08 17.01; N111 4.63 5.64 16.92; C112 5.88 4.92 16.67; C113 4.02 5.17 18.17; H114 5.28 7.44 16.06; H115 3.95 7.60 17.21; H116 5.61 7.31 17.80; H117 6.32 5.27 15.74; H118 6.59 5.07 17.49; H119 5.66 3.85 16.58; H120 4.68 5.37 19.02; H121 3.07 5.69 18.31; H122 3.83 4.11 18.09"}, "reactions": [{"sort": "loss of its NMe₃ to the gas", "equation": "AlH₃(NMe₃) → AlH₃* + NMe₃", "reacting_bonds": {"where_the_path's_search_began": "at an NH bonded to two Si", "bonds_to_form": ["Al106–N72"], "bonds_to_break": ["Al106–N111"]}, "outcome": "One saddle was found on the path.", "doubts": ["Some of these results are doubtful; see the notes after them."], "values": [{"quantity": "barrier, from the bound molecule to the highest saddle", "eV": {"r²SCAN+rVV10": 0.44, "HSE06-D3(BJ)": 0.37, "optB88-vdW": 0.38, "rev-vdW-DF2": 0.39, "ωB97M-V": 0.44}, "agreement": "The slab's 5 methods with dispersion span 0.07 eV, or 16% of r²SCAN+rVV10's value."}, {"quantity": "energy of the highest saddle, from the reactants apart", "eV": {"r²SCAN+rVV10": -0.66, "HSE06-D3(BJ)": -0.84, "optB88-vdW": -0.77, "rev-vdW-DF2": -0.61, "ωB97M-V": -0.71}, "agreement": "The slab's 5 methods with dispersion agree on the sign, and span 0.23 eV, or 35% of r²SCAN+rVV10's value."}, {"quantity": "reaction energy with all the products on the surface, from the reactants apart", "eV": {"r²SCAN+rVV10": -0.88, "HSE06-D3(BJ)": -1.04, "optB88-vdW": -1.02, "rev-vdW-DF2": -0.83, "ωB97M-V": -0.96}, "agreement": "The slab's 5 methods with dispersion agree on the sign, and span 0.21 eV, or 24% of r²SCAN+rVV10's value."}, {"quantity": "reaction energy with the by-product in the gas, from the reactants apart", "eV": {"r²SCAN+rVV10": -0.3, "HSE06-D3(BJ)": -0.47, "optB88-vdW": -0.34, "rev-vdW-DF2": -0.31, "ωB97M-V": -0.31}, "agreement": "The slab's 5 methods with dispersion agree on the sign, and span 0.17 eV, or 57% of r²SCAN+rVV10's value."}, {"quantity": "desorption energy of the by-product, which includes the surface's relaxation afterwards, with no barrier searched for", "eV": {"r²SCAN+rVV10": 0.58, "HSE06-D3(BJ)": 0.58, "optB88-vdW": 0.68, "rev-vdW-DF2": 0.52, "ωB97M-V": 0.65}, "agreement": "The slab's 5 methods with dispersion agree on the sign, and span 0.16 eV, or 28% of r²SCAN+rVV10's value."}], "states": [{"state": "the path's start", "is": "a minimum", "energy_eV": -0.95, "lengths_Å": {"Al106–N72": 2.11, "Al106–N111": 2.24}, "bonded_neighbours_Å": {"N72": "H90 1.02, Si69 1.80, Si59 1.81, Al106 2.11", "Al106": "H107 1.61, H108 1.63, H109 1.63, N72 2.11, N111 2.24", "N111": "C112 1.46, C110 1.46, C113 1.47, Al106 2.24"}, "bader_charges_e": {"N72": -2.01, "Al106": 2.37, "N111": -1.14, "sum over the atoms from the gas": 0.05}, "gap_eV": {"r²SCAN+rVV10": 3.95, "HSE06-D3(BJ)": 4.59}, "dipole_e_Å": 0.4}, {"state": "the saddle", "is": "a saddle", "energy_eV": -0.66, "lengths_Å": {"Al106–N72": 2.01, "Al106–N111": 3.23}, "angles_deg": {"N111–Al106–N72": 156}, "imaginary_wavenumber_per_cm": 44, "bonded_neighbours_Å": {"N72": "H90 1.02, Si69 1.81, Si59 1.83, Al106 2.01", "Al106": "H107 1.60, H108 1.61, H109 1.61, N72 2.01", "N111": "C112 1.45, C113 1.45, C110 1.45"}, "bader_charges_e": {"N72": -2.03, "Al106": 2.34, "N111": -1.05}, "gap_eV": {"r²SCAN+rVV10": 3.99, "HSE06-D3(BJ)": 4.84}, "dipole_e_Å": -0.05}, {"state": "the path's end", "is": "a minimum", "energy_eV": -0.88, "lengths_Å": {"Al106–N72": 1.98, "Al106–N111": 5.13}, "bonded_neighbours_Å": {"N72": "H90 1.02, Si69 1.82, Si59 1.84, Al106 1.98", "Al106": "H107 1.60, H109 1.61, H108 1.62, N72 1.98", "N111": "C112 1.46, C113 1.46, C110 1.46"}, "bader_charges_e": {"N72": -2.04, "Al106": 2.34, "N111": -1.05}, "gap_eV": {"r²SCAN+rVV10": 4.09, "HSE06-D3(BJ)": 4.95}, "dipole_e_Å": -0.07}, {"state": "the surface after the step", "is": "a minimum", "lengths_Å": {"Al106–N72": 1.99}, "bonded_neighbours_Å": {"N72": "H90 1.02, Si69 1.82, Si59 1.83, Al106 1.99", "Al106": "H107 1.60, H109 1.62, H108 1.62, N72 1.99"}, "bader_charges_e": {"N72": -2.03, "Al106": 2.34}, "gap_eV": {"r²SCAN+rVV10": 4.04, "HSE06-D3(BJ)": 4.9}, "band_edges_from_the_vacuum_eV": {"r²SCAN+rVV10": {"highest_filled": -5.63, "lowest_empty": -1.59}, "HSE06-D3(BJ)": {"highest_filled": -6.26, "lowest_empty": -1.36}}, "dipole_e_Å": -0.24}, {"state": "the leaving gas", "is": "a molecule of C₃H₉N", "bonded_neighbours_Å": {"N111": "C113 1.45, C110 1.45, C112 1.45"}, "bader_charges_e": {"N111": -1.04}, "homo_lumo_gap_eV": {"r²SCAN+rVV10": 4.96, "HSE06-D3(BJ)": 5.37}}], "vibrations_at_its_top": {"method": "r²SCAN+rVV10, harmonic, with imaginary wavenumbers written as negative", "moving_atoms": "C3H13AlN2", "zero_point_energy_less_the_reactants_eV": -0.0, "wavenumbers_per_cm": [3445, 3103, 3098, 3091, 3055, 3045, 3040, 2906, 2894, 2890, 1853, 1822, 1787, 1501, 1500, 1490, 1476, 1469, 1468, 1467, 1428, 1423, 1293, 1293, 1202, 1114, 1110, 1062, 1057, 1056, 1054, 980, 845, 818, 792, 774, 712, 629, 583, 456, 449, 426, 421, 377, 340, 287, 285, 258, 226, 146, 123, 86, 80, 59, 46, 26, -42]}, "positions_Å": {"the saddle": "Si59 -0.08 8.54 12.36; Si69 2.17 9.37 12.81; N72 0.91 8.66 13.89; H90 1.20 7.75 14.24; Al106 -0.22 9.41 15.37; H107 0.70 9.70 16.65; H108 -0.80 10.75 14.71; H109 -1.21 8.13 15.52; C110 -4.30 10.47 16.28; N111 -2.94 10.44 16.79; C112 -2.48 11.77 17.11; C113 -2.84 9.56 17.94; H114 -4.35 11.09 15.39; H115 -4.63 9.47 16.01; H116 -5.01 10.88 17.02; H117 -2.56 12.41 16.23; H118 -3.08 12.24 17.92; H119 -1.44 11.74 17.43; H120 -3.48 9.88 18.77; H121 -3.13 8.54 17.65; H122 -1.80 9.53 18.28", "the surface after the step": "Si59 -0.08 8.54 12.35; Si69 2.18 9.37 12.80; N72 0.91 8.66 13.88; H90 1.21 7.73 14.21; Al106 -0.07 9.37 15.46; H107 1.02 9.65 16.60; H108 -0.85 10.70 14.97; H109 -1.09 8.14 15.71"}, "notes_on_the_results": {"doubts": ["At the saddle none of the step's own bonds is clearly forming or breaking: each is either well beyond a bond's length or little changed by the unstable mode, in which H115 moves most. So it's either a very loose saddle or that of another motion on the way, such as a group's turning. Values that rest on it are this path's, and a better path may lie lower."]}}, {"sort": "exchange of its H with the face's N–H", "equation": "N–H* + AlH₃(NMe₃) → N–AlH₂(NMe₃)* + H₂", "reacting_bonds": {"where_the_path's_search_began": "at an NH₂ bonded to one Si, with that group's own hydrogen", "bonds_to_form": ["H102–H109", "Al106–N100"], "bonds_to_break": ["N100–H102", "Al106–H109"]}, "outcome": "One saddle was found on the path. The product has a lower form, which a learned potential found and DFT relaxed, and the way to it wasn't calculated.", "values": [{"quantity": "barrier, from the bound molecule to the highest saddle", "eV": {"r²SCAN+rVV10": 1.18, "HSE06-D3(BJ)": 1.16, "optB88-vdW": 1.35, "rev-vdW-DF2": 1.29, "ωB97M-V": 1.47}, "agreement": "The slab's 5 methods with dispersion span 0.31 eV, or 26% of r²SCAN+rVV10's value."}, {"quantity": "energy of the highest saddle, from the reactants apart", "eV": {"r²SCAN+rVV10": 0.08, "HSE06-D3(BJ)": -0.05, "optB88-vdW": 0.2, "rev-vdW-DF2": 0.29, "ωB97M-V": 0.32}, "agreement": "The slab's 5 methods with dispersion disagree on the sign, and span 0.37 eV, about a value near zero."}, {"quantity": "reaction energy with all the products on the surface, from the reactants apart", "eV": {"r²SCAN+rVV10": -1.27, "HSE06-D3(BJ)": -1.47, "optB88-vdW": -1.24, "rev-vdW-DF2": -1.08, "ωB97M-V": -1.24}, "agreement": "The slab's 5 methods with dispersion agree on the sign, and span 0.39 eV, or 31% of r²SCAN+rVV10's value."}, {"quantity": "reaction energy with the by-product in the gas, from the reactants apart", "eV": {"r²SCAN+rVV10": -1.16, "HSE06-D3(BJ)": -1.33, "optB88-vdW": -1.1, "rev-vdW-DF2": -0.96, "ωB97M-V": -1.11}, "agreement": "The slab's 5 methods with dispersion agree on the sign, and span 0.37 eV, or 32% of r²SCAN+rVV10's value."}, {"quantity": "the same, with the product in its settled form", "eV": {"r²SCAN+rVV10": -1.28, "HSE06-D3(BJ)": -1.31, "optB88-vdW": -1.32, "rev-vdW-DF2": -1.19, "ωB97M-V": -1.29}, "agreement": "The slab's 5 methods with dispersion agree on the sign, and span 0.13 eV, or 10% of r²SCAN+rVV10's value."}, {"quantity": "desorption energy of the by-product, which includes the surface's relaxation afterwards, with no barrier searched for", "eV": {"r²SCAN+rVV10": 0.11, "HSE06-D3(BJ)": 0.15, "optB88-vdW": 0.14, "rev-vdW-DF2": 0.12, "ωB97M-V": 0.13}, "agreement": "The slab's 5 methods with dispersion agree on the sign, and span 0.04 eV, or 36% of r²SCAN+rVV10's value."}], "states": [{"state": "the saddle", "is": "a saddle", "energy_eV": 0.08, "lengths_Å": {"H102–H109": 1.05, "Al106–N100": 2.02, "N100–H102": 1.32, "Al106–H109": 1.86}, "angles_deg": {"N100–H102–H109": 149, "Al106–H109–H102": 74, "H102–N100–Al106": 64, "H109–Al106–N100": 72}, "imaginary_wavenumber_per_cm": 1193, "bonded_neighbours_Å": {"N100": "H101 1.01, H102 1.32, Si64 1.74, Al106 2.02", "H102": "N100 1.32, Al106 1.86", "Al106": "H107 1.61, H108 1.69, H109 1.86, H102 1.86, N67 2.01, N100 2.02, N111 2.19", "H109": "Al106 1.86"}, "bader_charges_e": {"N100": -1.77, "H102": 0.32, "Al106": 2.45, "H109": -0.54}, "gap_eV": {"r²SCAN+rVV10": 3.46, "HSE06-D3(BJ)": 3.99}, "dipole_e_Å": 0.74, "other_bonds_since_the_reactants": "Si52–H108 and N67–Al106 formed"}, {"state": "the path's end", "is": "a minimum", "energy_eV": -1.27, "lengths_Å": {"H102–H109": 0.75, "Al106–N100": 1.82, "N100–H102": 3.7, "Al106–H109": 4.61}, "bonded_neighbours_Å": {"N100": "H101 1.01, Si64 1.70, Al106 1.82", "H102": "H109 0.75", "Al106": "H107 1.61, H108 1.72, N100 1.82, N67 2.00, N111 2.10", "H109": "H102 0.75"}, "bader_charges_e": {"N100": -1.97, "H102": 0.04, "Al106": 2.46, "H109": -0.05}, "gap_eV": {"r²SCAN+rVV10": 3.68, "HSE06-D3(BJ)": 4.21}, "dipole_e_Å": 0.65, "other_bonds_since_the_reactants": "Si52–H108 and N67–Al106 formed"}, {"state": "the surface after the step", "is": "a minimum", "lengths_Å": {"Al106–N100": 1.82}, "bonded_neighbours_Å": {"N100": "H101 1.01, Si64 1.70, Al106 1.82", "Al106": "H107 1.61, H108 1.72, N100 1.82, N67 2.00, N111 2.10"}, "bader_charges_e": {"N100": -1.96, "Al106": 2.46}, "gap_eV": {"r²SCAN+rVV10": 3.57, "HSE06-D3(BJ)": 4.13}, "band_edges_from_the_vacuum_eV": {"r²SCAN+rVV10": {"highest_filled": -4.13, "lowest_empty": -0.56}, "HSE06-D3(BJ)": {"highest_filled": -4.74, "lowest_empty": -0.61}}, "dipole_e_Å": 0.66, "other_bonds_since_the_reactants": "Si52–H108 and N67–Al106 formed"}, {"state": "the settled product", "bonded_neighbours_Å": {"N100": "H101 1.01, Si64 1.70, Al106 1.87", "Al106": "H108 1.62, H107 1.63, N100 1.87, N67 2.10, N111 2.21"}, "bader_charges_e": {"N100": -1.95, "Al106": 2.43}, "gap_eV": {"r²SCAN+rVV10": 3.86, "HSE06-D3(BJ)": 4.39}, "dipole_e_Å": 0.6}]}], "rates": {"about": "Rates are by transition-state theory, from each named method's energies on r²SCAN+rVV10's structures, with a value for each temperature. The spread is the range of the methods' logarithms. rev-vdW-DF2 and optB88-vdW are close kin, so their agreement shows little. Gases are ideal, with their translation, rigid rotation, symmetry number and spin. Calculated vibrations are r²SCAN+rVV10's harmonic ones, of the whole molecule and of the surface's light atoms that it engages. A small imaginary one counts as real, and any under 50 cm⁻¹ is raised to that. Estimated vibrations come from a rule of ours, which turns a gas's rigid motions into soft vibrations and is fitted to calculated ones, so their prefactors are only typical ones. On 919 calculated states, most of them outside that fit, it misses the free energy's thermal part by 12% on average (about 13-fold in a rate at 280 °C), and by far more with bulky ligands, so it's shifted to match a like calculated state where there is one. Every site is taken to cover 0.2 nm², to match the calculated one, to ignore its neighbours and to trap each molecule that strikes it while it's empty. Desorption follows from that by detailed balance. “At once” marks a constant over kT/h, about 10¹³ s⁻¹, where this theory fails and no spread is given. A reaction's rate is how fast an unreacted site is converted for good, if that were its only reaction. A product can fall back until its by-product leaves, or until a further step uses it up, which is assumed to take a second. Only the time that a site spends unreacted is counted, so a rate can exceed that step's. The rate includes the wait for a molecule, so it can't exceed the collisions, and methods that all reach that limit may still differ on the barrier. Tunnelling, other conformers and a weakly bound molecule's free gliding are left out, so the spread isn't the whole error. These are single steps on an ideal face, and not rates of growth.", "celsius": [150, 250, 350, 450], "gas_pressure_Pa": 10, "log10_collisions_with_a_site_per_second": [4.4, 4.4, 4.3, 4.3], "the_whole_molecule": {"vibrations": "calculated", "entropy_of_adsorption_J_per_mol_K_at_250_C_and_1_bar": -179, "desorption": {"log10_prefactor_per_second_at_250_C": 17.5, "arrhenius_activation_energy_eV_at_250_C": {"r²SCAN+rVV10": 0.98, "rev-vdW-DF2": 0.89, "optB88-vdW": 1.03, "HSE06-D3(BJ)": 1.1, "ωB97M-V": 1.05}, "log10_rate_constant_per_second": {"r²SCAN+rVV10": [5.8, 8.1, 9.6, 10.7], "rev-vdW-DF2": [6.9, 9.0, 10.3, 11.3], "optB88-vdW": [5.2, 7.6, 9.2, 10.3], "HSE06-D3(BJ)": [4.4, 7.0, 8.6, 9.8], "ωB97M-V": [5.0, 7.4, 9.1, 10.2], "spread": [2.5, 2.0, 1.7, 1.5]}}, "log10_share_of_sites_taken_if_it_did_not_react": {"r²SCAN+rVV10": [-1.4, -3.7, -5.2, -6.3], "rev-vdW-DF2": [-2.5, -4.6, -6.0, -7.0], "optB88-vdW": [-0.8, -3.2, -4.8, -6.0], "HSE06-D3(BJ)": [-0.3, -2.6, -4.3, -5.5], "ωB97M-V": [-0.7, -3.1, -4.7, -5.9], "spread": [2.2, 2.0, 1.7, 1.5]}}, "reactions": [{"equation": "AlH₃(NMe₃) → AlH₃* + NMe₃", "vibrations": "calculated", "over_its_transition_state_from_the_bound_molecule": {"log10_prefactor_per_second_at_250_C": 13.8, "arrhenius_activation_energy_eV_at_250_C": {"r²SCAN+rVV10": 0.41, "rev-vdW-DF2": 0.36, "optB88-vdW": 0.35, "HSE06-D3(BJ)": 0.34, "ωB97M-V": 0.42}, "log10_rate_constant_per_second": {"r²SCAN+rVV10": [8.9, 9.8, 10.5, 10.9], "rev-vdW-DF2": [9.4, 10.3, 10.8, 11.2], "optB88-vdW": [9.7, 10.4, 11.0, 11.4], "HSE06-D3(BJ)": [9.7, 10.5, 11.0, 11.4], "ωB97M-V": [8.8, 9.8, 10.4, 10.9], "spread": [0.9, 0.7, 0.6, 0.5]}}, "log10_reverse_rate_constant_per_second": {"r²SCAN+rVV10": [9.9, 10.4, 10.7, 11.0], "rev-vdW-DF2": [10.0, 10.5, 10.8, 11.0], "optB88-vdW": [9.6, 10.1, 10.5, 10.8], "HSE06-D3(BJ)": [10.1, 10.6, 10.9, 11.1], "ωB97M-V": [9.7, 10.2, 10.6, 10.9], "spread": [0.5, 0.5, 0.4, 0.3]}, "desorption_of_its_by_product": {"log10_prefactor_per_second_at_250_C": 15.8, "arrhenius_activation_energy_eV_at_250_C": {"r²SCAN+rVV10": 0.45, "rev-vdW-DF2": 0.39, "optB88-vdW": 0.56, "HSE06-D3(BJ)": 0.45, "ωB97M-V": 0.52}, "log10_rate_constant_per_second": {"r²SCAN+rVV10": [10.4, 11.4, 12.1, 12.6], "rev-vdW-DF2": [11.1, 12.0, 12.6, 13.0], "optB88-vdW": [9.1, 10.4, 11.3, 11.9], "HSE06-D3(BJ)": [10.4, 11.5, 12.1, 12.6], "ωB97M-V": [9.5, 10.8, 11.6, 12.1], "spread": [2.0, 1.6, 1.3, 1.1]}}, "log10_chance_that_a_colliding_molecule_reacts_before_it_leaves": {"r²SCAN+rVV10": [0.0, 0.0, -0.1, -0.2], "rev-vdW-DF2": [0.0, 0.0, -0.1, -0.3], "optB88-vdW": [0.0, 0.0, 0.0, 0.0], "HSE06-D3(BJ)": [0.0, 0.0, 0.0, 0.0], "ωB97M-V": [0.0, 0.0, 0.0, -0.1], "spread": [0.0, 0.0, 0.1, 0.3]}, "log10_rate_per_site_per_second_if_it_were_the_only_reaction": {"r²SCAN+rVV10": [4.4, 4.4, 4.3, 4.1], "rev-vdW-DF2": [4.4, 4.4, 4.2, 4.0], "optB88-vdW": [4.4, 4.4, 4.3, 4.3], "HSE06-D3(BJ)": [4.4, 4.4, 4.3, 4.3], "ωB97M-V": [4.4, 4.4, 4.3, 4.2], "spread": [0.0, 0.0, 0.1, 0.3]}}, {"equation": "N–H* + AlH₃(NMe₃) → N–AlH₂(NMe₃)* + H₂", "vibrations": "calculated and estimated", "over_its_transition_state_from_the_bound_molecule": {"log10_prefactor_per_second_at_250_C": 13.8, "log10_rate_constant_per_second": {"r²SCAN+rVV10": [0.8, 3.2, 4.9, 6.2], "rev-vdW-DF2": [-0.6, 2.2, 4.0, 5.4], "optB88-vdW": [-1.3, 1.6, 3.5, 5.0], "HSE06-D3(BJ)": [1.0, 3.4, 5.1, 6.3], "ωB97M-V": [-2.8, 0.4, 2.5, 4.1], "spread": [3.8, 3.0, 2.6, 2.2]}}, "log10_rate_per_site_per_second_if_it_were_the_only_reaction": {"r²SCAN+rVV10": [-0.7, -0.5, -0.3, -0.2], "rev-vdW-DF2": [-3.1, -2.4, -1.9, -1.6], "optB88-vdW": [-2.1, -1.6, -1.3, -1.0], "HSE06-D3(BJ)": [0.7, 0.8, 0.8, 0.8], "ωB97M-V": [-3.5, -2.7, -2.2, -1.8], "spread": [4.2, 3.5, 3.0, 2.6]}}]}, "run_times": ["placing of the adsorbate's starts, by geometry alone: 4 s on 4 vCPUs (AMD EPYC).", "relaxations with a learned potential, and not DFT, 2 runs (122 atoms): 1 to 47 s each on one shared H100.", "anneals by molecular dynamics, and relaxations with a learned potential, and not DFT, 3 runs (109 to 122 atoms): 29 to 59 s each on one shared H100.", "search for poses with the learned potential PET-MAD-S 1.6.0 and D3 (122 atoms): 2,174 s on 16 vCPUs (AMD EPYC).", "r²SCAN+rVV10 relaxation, with the learned potential PET-MAD choosing the steps, 13 runs (105 to 122 atoms): 33 to 164 s each on 16 vCPUs (AMD EPYC, Intel Xeon).", "r²SCAN+rVV10 single point, with a search for lower electronic states, 14 runs (105 to 122 atoms): 37 to 118 s each on 16 vCPUs (AMD EPYC, Intel Xeon).", "r²SCAN+rVV10 relaxation of a molecule in the DFT code, with the learned potential PET-MAD choosing the steps, 3 runs (2 to 17 atoms): 21 to 35 s each on 8 vCPUs (AMD EPYC).", "r²SCAN+rVV10 single point of a molecule in the DFT code, with a search for lower electronic states, 3 runs (2 to 17 atoms): 35 to 42 s each on 8 vCPUs (AMD EPYC, Intel Xeon).", "search for the step's paths with the learned potential PET-MAD and D3(BJ), 2 runs (122 atoms): 4,842 to 5,678 s each on 16 vCPUs (AMD EPYC).", "first guesses at the step's saddles with the learned potential PET-MAD and D3(BJ), 2 runs (122 atoms): 558 to 608 s each on 16 vCPUs (AMD EPYC).", "searches for saddles and their ends with a learned potential, and not DFT, 6 runs (122 atoms): 11 to 294 s each on one shared H100.", "turning groups about their bonds, with no energies, 2 runs: 3 s each on 4 vCPUs (Intel Xeon).", "checks of the proposed structures with the learned potential PET-MAD and D3(BJ), 2 runs (122 atoms): 207 to 449 s each on 8 vCPUs (AMD EPYC, Intel Xeon).", "r²SCAN+rVV10 search for saddles and their ends in the DFT code, with the learned potential PET-MAD choosing the steps, 2 runs (122 atoms): 1,323 to 2,268 s each on 32 vCPUs (Intel Xeon).", "rev-vdW-DF2 single point of a molecule in the DFT code, with a search for lower electronic states, 3 runs (2 to 17 atoms): 13 to 31 s each on 8 vCPUs (AMD EPYC, Intel Xeon).", "optB88-vdW single point of a molecule in the DFT code, with a search for lower electronic states, 3 runs (2 to 17 atoms): 13 to 30 s each on 8 vCPUs (AMD EPYC, Intel Xeon).", "HSE06-D3(BJ) single point of a molecule in the DFT code, with a search for lower electronic states, 3 runs (2 to 17 atoms): 10 to 37 s each on 8 vCPUs (AMD EPYC, Intel Xeon).", "ωB97M-V single point of a molecule in the DFT code, with a search for lower electronic states, 3 runs (2 to 17 atoms): 37 to 112 s each on 8 vCPUs (AMD EPYC, Intel Xeon).", "rev-vdW-DF2 single point, with a search for lower electronic states, 3 runs (105 to 122 atoms): 24 to 94 s each on 16 vCPUs (AMD EPYC, Intel Xeon).", "optB88-vdW single point, with a search for lower electronic states, 3 runs (105 to 122 atoms): 27 to 44 s each on 16 vCPUs (AMD EPYC, Intel Xeon).", "HSE06-D3(BJ) single point, with a search for lower electronic states (105 atoms): 12 s on one H200.", "ωB97M-V single point, with a search for lower electronic states (105 atoms): 26 s on one H200.", "rev-vdW-DF2 single points on 4 structures in the DFT code, with a search for lower electronic states, 2 runs (122 atoms): 111 to 147 s each on 16 vCPUs (AMD EPYC).", "optB88-vdW single points on 4 structures in the DFT code, with a search for lower electronic states, 2 runs (122 atoms): 221 to 382 s each on 16 vCPUs (AMD EPYC, Intel Xeon).", "HSE06-D3(BJ) single points on 4 structures in the DFT code, with a search for lower electronic states, 2 runs (122 atoms): 580 to 618 s each on 16 vCPUs (AMD EPYC).", "ωB97M-V single points on 4 structures in the DFT code, with a search for lower electronic states, 2 runs (122 atoms): 1,944 to 2,119 s each on 16 vCPUs (AMD EPYC).", "HSE06-D3(BJ) single point, with a search for lower electronic states, 2 runs (120 to 122 atoms): 498 to 720 s each on 16 vCPUs (Intel Xeon).", "ωB97M-V single point, with a search for lower electronic states, 2 runs (120 to 122 atoms): 332 to 502 s each on 16 vCPUs (AMD EPYC).", "r²SCAN+rVV10 force constants by finite differences in the DFT code, 10 runs (105 to 122 atoms): 79 to 1,687 s each on 16 vCPUs (AMD EPYC, Intel Xeon).", "r²SCAN+rVV10 force constants by finite differences in the DFT code, 2 runs (13 to 17 atoms): 349 to 774 s each on 8 vCPUs (AMD EPYC)."]}